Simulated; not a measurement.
{"formula": "MnI2", "space_group": "P-3m1", "property": "altermagnetism and spin splitting", "method": {"name": "r²SCAN+U+rVV10 (U = 1.7 eV on Mn)", "program": "dft", "known_error": "Its classing of a given order agreed with a second analysis for all 137 antiferromagnets in our tests, so it is as sure as the calculated order and structure."}, "notes": ["The values leave out spin–orbit coupling.", "The remaining notes are on the crystal's structure and ground state.", "In our tests on five chlorides and bromides, the gap in r²SCAN with a U was up to 1.5 eV too narrow.", "With spin–orbit coupling a gap in r²SCAN+U+rVV10 is usually too narrow, so it needn't be nearer the real one than the gap without.", "r²SCAN+U+rVV10 can choose the wrong magnetic order, or give one to a crystal that really has none."], "structure": {"cell": {"a": 4.144, "c": 6.843}, "sites": [["Mn", "1a", 0, 0, 0], ["I", "2d", "1/3", "2/3", 0.2438]], "relaxed_in": "r²SCAN+U+rVV10 (U = 1.7 eV on Mn)", "starting_structure": "a calculated one from the Materials Project"}, "values": {"is_altermagnet": false, "largest_spin_moment_within_a_sphere_μB": 4.63}, "measured": ["Measured: ordered moment 4.6 μB (trigonal, for Mn, 1.3 K)."], "ground_state": {"method": "r²SCAN+U+rVV10", "program": "dft", "energy_above_hull_meV_per_atom": 0, "magnetic_order": "antiferromagnetic"}, "notes_on_the_results": {"notes": ["In the calculated order, spins are parallel out to 4.14 Å, and opposed in all of the Mn–Mn pairs at 6.84 Å and in none at 7.18 Å. The real crystal's pattern can be another.", "It isn't an altermagnet, since a translation takes one spin's atoms to the other's, which makes the two spins' bands the same at every k-point. None of the orders that were searched is one."]}}